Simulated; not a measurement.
{"formula": "Ga4SbAs3", "space_group": "P-43m", "property": "point defect", "of": {"defect": "C on Sb's site"}, "method": {"name": "r²SCAN+rVV10 supercell at one k-point, searched from several starting structures in PBEsol, corrected for its size, and set against HSE06's band edges, with the energies of the states that are stable or nearly so from a larger supercell of 96 atoms", "program": "VASP 6.6.1, with our DFT code for the band edges and the permittivity, and pydefect 0.10.1 for the correction", "known_error": "Twenty-four acceptors' levels were 0.26 eV from measured ones on average, and mostly too deep; formation energies were 0.5 eV off for Schottky and Frenkel pairs, nearly all in halides, and a like calculation of neutral oxygen vacancies was 0.8 eV off; those tests had no larger supercell, with which 21 acceptors' error fell from 0.22 to 0.16 eV."}, "notes": ["Charges from +1 to −1 were calculated, in a supercell of 48 atoms whose images lie 10.0 Å apart. There, at one mean-value k-point, away from Γ, VASP relaxed nine defect structures with PBEsol, and then, with r²SCAN+rVV10, the best at each charge that the defect held. A relaxation stops, often at its first step in the second functional, once it is predicted to gain under 4 meV more in the first or 8 meV in the second, and that gain is counted. One that runs out of steps may have up to 50 meV left. The size correction (after Kumagai and Oba) uses a static permittivity of 13.4, from our DFT code's perturbation theory with r²SCAN. That functional gives this crystal a direct gap of only 0.49 eV, so the permittivity is a rough one, from a coarse k-mesh that avoids the points of high symmetry.", "Only the nearest neighbours are listed, so longer bonds may be left out.", "The remaining notes are on the crystal's structure and ground state.", "With spin–orbit coupling a gap in r²SCAN+rVV10 is usually too narrow, so it needn't be nearer the real one than the gap without."], "caution": "Some of these results are doubtful; see the notes after them.", "values": {"host_band_gap_eV": 0.83, "stable_charges": [0, -1], "transition_levels": [{"charges": "0/-1", "above_valence_band_eV": 0.03, "below_conduction_band_eV": 0.8, "kind": "shallow acceptor"}], "formation_energy_with_fermi_level_at_valence_band_top_eV": {"0": 1.65, "-1": 1.68}, "formation_energy_with_fermi_level_in_mid_gap_eV": 1.27, "growth_for_these_energies": {"favours_the_defect": "most", "chemical_potentials_from_elements_at_0_K_eV": {"C": 0.0, "Sb": -0.41}, "in_equilibrium_with": ["the phases into which the crystal would decompose, in its place", "elemental C", "elemental Ga", "solid GaAs from the Materials Project"]}}, "structure": {"cell": {"a": 5.764}, "sites": [["Ga", "4e", 0.2584, 0.2584, 0.2584], ["Sb", "1a", 0, 0, 0], ["As", "3c", 0, 0.5, 0.5]], "relaxed_in": "r²SCAN+rVV10", "starting_structure": "an ordered model of a disordered alloy, made by putting other elements into a structure from the Materials Project or the Crystallography Open Database and relaxing it with the learned potential PET-OMat"}, "ground_state": {"method": "r²SCAN+rVV10", "program": "our DFT code", "energy_above_hull_meV_per_atom": 29, "magnetic_order": "none"}, "notes_on_the_results": {"notes": ["Aligned by the mean electrostatic potential, HSE06's valence-band top lies 0.15 eV below r²SCAN+rVV10's, and its conduction-band bottom 0.24 eV above r²SCAN+rVV10's, whose gap is 0.45 eV with the supercell's settings. These values leave out spin–orbit coupling, which narrows the ground state's gap by 0.14 eV. Unless it is said below, a deep level stays put while those edges move, so its depth changes by that edge's shift.", "With r²SCAN+rVV10, VASP also relaxed the states that are stable or nearly so in a larger supercell, of 96 atoms whose images lie 14.1 Å apart, and corrected them likewise. That changed their energies by −0.01 eV at −1. The results include those changes, while the structures and any other state's energy are the first cell's. Counting from the valence-band top, the first cell alone gave (0/−1) shallow, about 0.028 eV from the valence-band top by a hydrogen-like model.", "The level (0/−1) is shallow: no deeper state of its hole was found by a search that began in PBEsol, and a hydrogen-like model with a calculated band mass of 0.37 free-electron masses binds it by roughly 0.028 eV.", "At a charge of −1, it has 4 Ga at 2.05 Å, where Sb had 4 Ga at 2.58 Å.", "These energies put the crystal 29 meV per atom above its competing phases of other formulas, which is within the functional's error, so it is taken as level with them, which narrows the chemical potentials' range or fixes them.", "With the Fermi level at the valence-band top, the formation energy is 4.30 eV at a charge of +1. By these runs that charge is never stable, and in a larger cell the defect may not keep it.", "The remaining notes are on the crystal's structure and ground state.", "In r²SCAN+rVV10, a gap as narrow as this crystal's is often half the real one, or less."]}, "run_times": {"this_property": ["Our DFT code, r²SCAN single point, 2 runs (8 atoms): 6 s (54 k-points) and 8 s (256 k-points) on 4 vCPUs (AMD EPYC).", "Our DFT code, r²SCAN single point with band energies, 3 runs (8 atoms): from 4 s (5×5×5 k-mesh, bands at 4 k-points) to 14 s (128 k-points, bands at 48 k-points) on 4 vCPUs (AMD EPYC), summing to 25 s.", "Our DFT code, HSE06 single point with band energies (8 atoms, 5×5×5 k-mesh, bands at 1 k-point): 26 s on 16 vCPUs (AMD EPYC).", "Our DFT code, r²SCAN DFPT permittivity and Born charges with their ground state (8 atoms, 54 k-points): 3.7 min on 4 vCPUs (Intel Xeon Platinum 8259CL).", "Our DFT code, r²SCAN DFPT Γ-point phonons with their ground state (8 atoms, 54 k-points): 6.3 min on 4 vCPUs (AMD EPYC 9R45).", "pydefect, finite-size charge corrections, 9 runs: 2 to 3 s each on 4 vCPUs (AMD EPYC), summing to 20 s.", "Its runs, timed or not, include those on the perfect crystal, and any on an element, but not those behind its hull of competing phases."]}}